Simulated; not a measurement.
{"series": "H2* + O* → OH* + H* on Mo(110)", "what_changes": "the layer that covers the face", "about": "These values are gathered from the members' own records, and the series may have further members that aren't given here. A pair of members is compared in the methods that have both. The methods disagree on it if two put it in opposite orders, each by more than any stated margin, and it's otherwise too close to tell if one is within that margin. Signs are counted likewise. A percentage is null where the mean size is within the margin. Agreement between methods doesn't show that they're right.", "quantities": [{"quantity": "the top above the reactants, in eV", "methods_and_checks": ["Plane-wave PAW DFT. rev-vdW-DF2 made the structures and vibrations, from starts that learned potentials proposed, and r²SCAN+rVV10, optB88-vdW and RPBE are single points on those structures. optB88-vdW is close kin to rev-vdW-DF2, so their agreement shows little. RPBE has no dispersion, so it binds large fragments too weakly, to the slab and to each other. A star marks what is adsorbed. Energies are electronic, with no zero-point energy unless they say so. PET-MAD ran with D3 dispersion. A covered cell keeps its whole layer, and no barrier to getting through that is counted. Against 15 barriers of small molecules on Ru, Rh, Ir and NiAl, derived from measurements (three are those of functionals that match molecular beams, one of them RPBE), the mean absolute error was 0.41 eV (46% of the mean size) in rev-vdW-DF2, 0.50 (55%) in r²SCAN+rVV10, 0.35 (39%) in optB88-vdW and 0.16 (18%) in RPBE. On average rev-vdW-DF2 put the 7 from the gas 0.56 eV (77%) too low, the 5 splittings on the surface 0.29 eV (31%) too low and the 3 recombinations 0.28 eV (22%) too high. In rev-vdW-DF2, 29 differences between them of over 0.2 eV (0.87 on average) were 58% off, and 86% had the right sign. So rev-vdW-DF2 missed our pass mark (0.2 eV and 25%, with differences under 50% off and 85% right in sign). RPBE met it. Trends between faces are barely tested. No measured case had a halogen, a precursor or a large ligand, or was on Mo or a silicide. That check is of clean faces. Among spectators only two values were checked, water's binding among O on Ru and CO's barrier to burning among O on Rh (with 0.44 of a layer, against the measured 0.5), and the mean absolute error was 0.18 eV (20% of the mean size) in rev-vdW-DF2, 0.33 (37%) in r²SCAN+rVV10, 0.18 (21%) in optB88-vdW and 0.27 (30%) in RPBE. These are too few for a pass."], "members": [{"member": "O*, 9 in the cell, or 8.0 a nm²", "note": "Its own record lists doubts. ", "rev-vdW-DF2": 0.84, "optB88-vdW": 0.94, "RPBE": 0.98}, {"member": "O*, 12 in the cell, or 10.7 a nm²", "note": "Its own record lists doubts. ", "rev-vdW-DF2": 1.37, "r²SCAN+rVV10": 1.43, "optB88-vdW": 1.37, "RPBE": 1.51}]}]}